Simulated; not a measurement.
{"formula": "InAs", "crystal": "InAs", "space_group": "F-43m", "property": "how much a point defect lowers the lattice thermal conductivity", "of": {"defect": "Si on In's site", "site": "4a (0, 0, 0)", "charge": 1, "unpaired_electrons": 0, "guest's_distance_from_that_site_in_r²SCAN_Å": 0.0, "masses_amu": {"Si": 28.1, "In": 114.8}, "1e20_per_cm3_as_percent_of_the_atoms": 0.29}, "series": ["Defects on In's site in InAs, at a charge of +1, as scatterers of heat", "Si on In's site in InAs, at each charge, as a scatterer of heat", "Si on In's site in different crystals, at a charge of +1, as a scatterer of heat"], "method": {"programs": "VASP 6.6.1 for the forces, phono3py 4.13 for three-phonon scattering and the Boltzmann equation, FourPhonon 1.3 for four-phonon scattering, and our own scripts for the sum over the three lowest branches, isotope scattering (by Tamura's formula), relaxations, force constants and T-matrix", "steps": ["The defect's spin and starting structure were taken from a separate search of ours in VASP, among several structures. By that search's energies in r²SCAN+rVV10, set against HSE06's band edges, this is its stable charge for Fermi levels from 0 to 0.42 eV above the valence-band top, in a gap of 0.43 eV.", "It was relaxed in r²SCAN in supercells of 64 and 216 sites, and from r²SCAN's structure in HSE06 and in PBEsol in 64, each at that method's own lattice constants, in a uniform background charge. Since one k-point can distort a defect in the small supercell, r²SCAN relaxed it there with 4 symmetric ones, and the force that one alone then leaves was taken out of the other two methods' relaxations. Its distances and stretching constants are given for the large supercell in r²SCAN, and for the small one in the other two.", "In each of those, force constants were calculated for the guest and its first neighbours, and for any far-moved or spin-bearing atoms and their neighbours, by moves of ±0.02 Å, with symmetry used for equivalent atoms. In r²SCAN's small supercell that was done for the nearest 17 atoms, out to about the second neighbours, and every method takes the outer ones' part from there. HSE06 and PBEsol take the change from the small supercell to the large one from r²SCAN. Further out, to about 12 Å, the change in the force constants comes from the defect's strain and the pure crystal's third-order constants.", "Each phonon's rate of scattering is the T-matrix's, which holds to all orders for one defect in an endless crystal (after Mingo and others, 2010). It's averaged over the defect's orientations, multiplied by the concentration, and added to the phonon's other rates. A rate that is given for a frequency is a weighted mean over the phonons within about 12% of it, each scaled to it as the fourth power (or within about 20% and as the square, for the pure crystal's). So near a sharp resonance it can be far from the rate at that very frequency. Mass and bonds interfere, so their separate parts don't add up to the whole. A resonance here is a frequency at which one scattering channel's phase shift rises through an odd multiple of π/2, where that channel scatters as strongly as it can. It may be sharp or very broad, and is counted only if the shift goes on by at least 0.1π before it falls back. The shifts are found with the crystal's spectrum smoothed over about 0.2% of its highest frequency, so a resonance that needs a sharper feature of that spectrum, such as a flat band's edge, isn't counted. In 200 tests on coarser grids of frequencies and wavevectors, 96% gave the same result within 3%. In the others the lowest resonance moved by up to 60%, or was found on only one grid.", "The pure crystal was relaxed in each method, at 0 K and with no thermal expansion. HSE06's was relaxed in r²SCAN with the hybrid's change in the forces and stress added, as found in a supercell of 64 atoms.", "Its harmonic force constants come from moving each atom by ±0.02 Å, in r²SCAN in a supercell of 216 atoms. HSE06's and PBEsol's are those, plus the method's own difference from r²SCAN in 64 atoms. Each supercell has one k-point, away from Γ, and a cutoff of 420 eV. The host's In has its d shell in the PAW core. The dipoles' long-range part has VASP's Born charges in PBEsol, and the electronic permittivity in HSE06 from our DFT code. It's multiplied by 1.01 in HSE06 and 0.86 in PBEsol, as fitted to their distant force constants.", "Its third- and fourth-order constants were fitted to the forces in small, randomly shaken supercells, in r²SCAN and in PBEsol. HSE06 has no fit of its own. It takes r²SCAN's, with the third order multiplied by 1.03, the ratio of the two methods' cubic forces in one shaken supercell.", "The conductivity is the lattice's alone, with three-phonon, four-phonon and natural isotope scattering, and is a mean over directions unless one is named. Relaxation times were summed over a mesh of 29,791 wavevectors, except in the three lowest branches, which our own script summed over 6,000 distinct ones that crowd towards Γ. There the three- and four-phonon rates are interpolated, with the three-phonon ones near Γ calculated on meshes two and four times as fine. For longer waves than were calculated, both are taken to fall as the square of the frequency. What the full solution of the Boltzmann equation adds to the relaxation times' result was taken from a mesh of 9,261 wavevectors, and the tunnelling between branches was added."], "known_error": "This method missed our pass mark against measurements at 300 K. For 11 impurities that give few free carriers, r²SCAN's added thermal resistivity is typically off by a factor of 1.6, either way, where the mark was 1.5. The worst three are off by 2.5 to 3, and the conductivity itself typically by 22%. Of 21 pairs of their samples that differ clearly, 15 are in the right order. A twelfth impurity gave no result. It's much worse for dopants that give free carriers. For five in Si, 3C-SiC and GaN, the measured added resistivity is typically four times r²SCAN's, and can be far more, probably because the carriers' own scattering is left out. So these values aren't those of a crystal with that many free carriers. The change in the force constants is cut off beyond the nearest atoms, in every method alike. Against r²SCAN's own forces for a frozen sound wave, on ten dopants, that put the bonds' part of the scattering off by about 10% in the middle of the acoustic band, and by a typical factor of 1.5 (2.7 at worst) at the lowest frequencies tested, either way. Against published calculations of 12 defects, r²SCAN's added resistivity is within 40% for nine. For three shallow dopants it's about two to four times smaller than theirs, which we haven't explained."}, "results": {"r²SCAN": {"mean_conductivity_at_300_K_without_free_carriers_W_per_m_K": {"pure": 25.3, "1e17 per cm³": 25.3, "1e18 per cm³": 25.2, "1e19 per cm³": 24.0, "1e20 per cm³": 18.2, "1e21 per cm³": 9.19}, "defects_per_cm3_that_lower_it_by": {"a tenth": 2.2e+19, "half": 3.9e+20}, "with_1e20_defects_per_cm3": {"fall_at_300_K_percent": 28, "added_thermal_resistivity_at_300_K_m_K_per_kW": 15, "conductivity_at_300_K_with_part_of_the_scattering_W_per_m_K": {"the change of mass alone": 20.7, "the change of the bonds alone": 20.3}, "other_conductivities_W_per_m_K": {"at 200 K": {"pure": 42.9, "with_defects": 26.8}, "at 400 K": {"pure": 17.5, "with_defects": 13.7}, "at 600 K": {"pure": 10.3, "with_defects": 8.84}, "with boundaries that limit free paths to 20 nm, at 300 K": {"pure": 3.37, "with_defects": 2.8}, "with boundaries that limit free paths to 100 nm, at 300 K": {"pure": 7.73, "with_defects": 5.75}, "with boundaries that limit free paths to 1000 nm, at 300 K": {"pure": 16.4, "with_defects": 11.3}}, "below_which_half_of_the_heat_is_carried_by_relaxation_times_at_300_K": {"frequency_THz": {"pure": 1.1}, "free_path_nm": {"pure": 420}}, "mean_scattering_rates_of_phonons_at_300_K_per_ns": {"0.5 THz": {"by_the_defects": 0.065, "by_their_mass_alone": 0.034, "by_their_bonds_alone": 0.028, "in_the_pure_crystal": 2.8}, "1 THz": {"by_the_defects": 1.9, "by_their_mass_alone": 0.73, "by_their_bonds_alone": 1.0, "in_the_pure_crystal": 5.0}, "1.5 THz": {"by_the_defects": 21, "by_their_mass_alone": 7.5, "by_their_bonds_alone": 18, "in_the_pure_crystal": 29}, "2 THz": {"by_the_defects": 64, "by_their_mass_alone": 38, "by_their_bonds_alone": 53, "in_the_pure_crystal": 100}}}, "lowest_resonance": {"frequency_THz": 2.5}, "the_guest's_neighbours": [{"to": "4 As", "distance_Å": 2.42, "stretching_constant_eV_per_Å2": 5.2}], "In's_neighbours_in_the_pure_crystal": [{"to": "4 As", "distance_Å": 2.65, "stretching_constant_eV_per_Å2": 5.2}], "principal_stiffnesses_against_moving_that_atom_alone_eV_per_Å2": {"Si": [10.4, 10.4, 10.4], "In in the pure crystal": [8.2, 8.2, 8.2]}}, "HSE06": {"mean_conductivity_at_300_K_without_free_carriers_W_per_m_K": {"pure": 28.4, "1e17 per cm³": 28.4, "1e18 per cm³": 28.3, "1e19 per cm³": 27.0, "1e20 per cm³": 20.6, "1e21 per cm³": 10.2}, "defects_per_cm3_that_lower_it_by": {"a tenth": 2.3e+19, "half": 3.8e+20}, "with_1e20_defects_per_cm3": {"fall_at_300_K_percent": 28, "added_thermal_resistivity_at_300_K_m_K_per_kW": 13, "conductivity_at_300_K_with_part_of_the_scattering_W_per_m_K": {"the change of mass alone": 23.2, "the change of the bonds alone": 23.2}, "other_conductivities_W_per_m_K": {"at 200 K": {"pure": 47.7, "with_defects": 30.1}, "at 400 K": {"pure": 19.9, "with_defects": 15.6}, "at 600 K": {"pure": 11.9, "with_defects": 10.1}, "with boundaries that limit free paths to 20 nm, at 300 K": {"pure": 3.5, "with_defects": 2.92}, "with boundaries that limit free paths to 100 nm, at 300 K": {"pure": 8.21, "with_defects": 6.16}, "with boundaries that limit free paths to 1000 nm, at 300 K": {"pure": 18.0, "with_defects": 12.6}}, "below_which_half_of_the_heat_is_carried_by_relaxation_times_at_300_K": {"frequency_THz": {"pure": 1.1}, "free_path_nm": {"pure": 470}}, "mean_scattering_rates_of_phonons_at_300_K_per_ns": {"0.5 THz": {"by_the_defects": 0.055, "by_their_mass_alone": 0.03, "by_their_bonds_alone": 0.022, "in_the_pure_crystal": 2.5}, "1 THz": {"by_the_defects": 1.4, "by_their_mass_alone": 0.61, "by_their_bonds_alone": 0.68, "in_the_pure_crystal": 4.1}, "1.5 THz": {"by_the_defects": 15, "by_their_mass_alone": 5.8, "by_their_bonds_alone": 12, "in_the_pure_crystal": 23}, "2 THz": {"by_the_defects": 55, "by_their_mass_alone": 37, "by_their_bonds_alone": 49, "in_the_pure_crystal": 88}}}, "lowest_resonance": {"frequency_THz": 2.6}, "the_guest's_neighbours": [{"to": "4 As", "distance_Å": 2.42, "stretching_constant_eV_per_Å2": 5.4}], "In's_neighbours_in_the_pure_crystal": [{"to": "4 As", "distance_Å": 2.65, "stretching_constant_eV_per_Å2": 5.3}], "principal_stiffnesses_against_moving_that_atom_alone_eV_per_Å2": {"Si": [11.0, 11.0, 11.0], "In in the pure crystal": [8.4, 8.4, 8.4]}}, "PBEsol": {"mean_conductivity_at_300_K_without_free_carriers_W_per_m_K": {"pure": 21.6, "1e17 per cm³": 21.5, "1e18 per cm³": 21.4, "1e19 per cm³": 20.5, "1e20 per cm³": 15.8, "1e21 per cm³": 8.29}, "defects_per_cm3_that_lower_it_by": {"a tenth": 2.3e+19, "half": 4.4e+20}, "with_1e20_defects_per_cm3": {"fall_at_300_K_percent": 27, "added_thermal_resistivity_at_300_K_m_K_per_kW": 17, "conductivity_at_300_K_with_part_of_the_scattering_W_per_m_K": {"the change of mass alone": 17.7, "the change of the bonds alone": 17.3}, "other_conductivities_W_per_m_K": {"at 200 K": {"pure": 37.1, "with_defects": 23.6}, "at 400 K": {"pure": 14.6, "with_defects": 11.6}, "at 600 K": {"pure": 8.51, "with_defects": 7.36}, "with boundaries that limit free paths to 20 nm, at 300 K": {"pure": 3.21, "with_defects": 2.66}, "with boundaries that limit free paths to 100 nm, at 300 K": {"pure": 7.06, "with_defects": 5.25}, "with boundaries that limit free paths to 1000 nm, at 300 K": {"pure": 14.2, "with_defects": 9.95}}, "below_which_half_of_the_heat_is_carried_by_relaxation_times_at_300_K": {"frequency_THz": {"pure": 1.0}, "free_path_nm": {"pure": 360}}, "mean_scattering_rates_of_phonons_at_300_K_per_ns": {"0.5 THz": {"by_the_defects": 0.079, "by_their_mass_alone": 0.041, "by_their_bonds_alone": 0.032, "in_the_pure_crystal": 3.2}, "1 THz": {"by_the_defects": 2.7, "by_their_mass_alone": 0.96, "by_their_bonds_alone": 1.7, "in_the_pure_crystal": 7.5}, "1.5 THz": {"by_the_defects": 32, "by_their_mass_alone": 14, "by_their_bonds_alone": 31, "in_the_pure_crystal": 40}, "2 THz": {"by_the_defects": 59, "by_their_mass_alone": 34, "by_their_bonds_alone": 48, "in_the_pure_crystal": 110}}}, "lowest_resonance": {"frequency_THz": 2.4}, "the_guest's_neighbours": [{"to": "4 As", "distance_Å": 2.43, "stretching_constant_eV_per_Å2": 5.1}], "In's_neighbours_in_the_pure_crystal": [{"to": "4 As", "distance_Å": 2.65, "stretching_constant_eV_per_Å2": 5.2}], "principal_stiffnesses_against_moving_that_atom_alone_eV_per_Å2": {"Si": [10.1, 10.1, 10.1], "In in the pure crystal": [7.9, 7.9, 7.9]}}}, "agreement": "At 300 K, 1e20 of these defects per cm³ lower the mean conductivity by 28% in r²SCAN, 28% in HSE06 and 27% in PBEsol. So the methods roughly agree on the added resistivity, whose largest value is 1.27 times the smallest. Beside that of the In that it replaces, the guest's mean stiffness is 27% higher in r²SCAN, 31% higher in HSE06 and 28% higher in PBEsol. In every method the changes of mass and of the bonds scatter about equally. The lowest resonance is at 2.5 THz in r²SCAN, 2.6 THz in HSE06 and 2.4 THz in PBEsol.", "structure": {"host": {"cell_in_Å": {"r²SCAN": {"a": 6.131}, "HSE06": {"a": 6.109}, "PBEsol": {"a": 6.123}}, "sites_in_r²SCAN": [["In", "4a", 0.0, 0.0, 0.0], ["As", "4c", 0.25, 0.25, 0.25]], "starting_structure": "a measured one from the Crystallography Open Database"}, "the_guest's_place_in_r²SCAN_as_fractions_of_the_cell": [0.0, 0.0, 0.0], "nearby_atoms_in_r²SCAN_in_Å_from_the_guest_with_x_along_a_and_y_in_the_plane_of_a_and_b": [["Si", 0.0, 0.0, 0.0], ["As", 1.4, 1.4, 1.4], ["As", -1.4, -1.4, 1.4], ["As", -1.4, 1.4, -1.4], ["As", 1.4, -1.4, -1.4], ["In", 3.03, 3.03, -0.03], ["In", -3.03, -0.04, -3.03], ["In", 0.03, 3.03, -3.03], ["In", 3.03, -0.04, 3.03], ["In", 3.03, -3.03, 0.04], ["In", -0.04, -3.03, -3.03], ["In", 3.03, 0.03, -3.03], ["In", -3.03, 3.03, 0.04], ["In", -0.04, 3.03, 3.03], ["In", -3.03, -3.03, -0.03], ["In", 0.03, -3.03, 3.03], ["In", -3.03, 0.03, 3.03]]}, "notes": {"on all the methods": ["These values are for this defect alone, spread at random, with no clusters or precipitates. The higher concentrations may be far more than the crystal can dissolve.", "A charged defect comes with free carriers or with other defects that balance its charge, and their own scattering is left out, as is any heat that carriers conduct. For a shallow dopant, the free carriers can scatter more than the dopant does.", "The charge's pull on the ions is included only within the supercell. In 16 tests in r²SCAN, carrying it on to 11 Å by Coulomb's law typically raised the added resistivity by about 10% (from −4 to +21%), so it's probably a little low here, unless other charges screen that pull. The rates at the lowest frequencies typically rose by half, and at most nearly threefold, while some others fell. In 56 more tests it moved the lowest resonance by over 10% in about a tenth, and at most by a factor of two.", "Spin–orbit coupling is left out.", "In r²SCAN, the added resistivity at 1e20 per cm³ changes by 1.7% without the finest mesh of wavevectors, by relaxation times, and by 4.5% if the second neighbours' own force constants come from the strain alone.", "The pure crystal's band gap closes, or nearly so, at Γ in r²SCAN and PBEsol. The supercells' k-points avoid Γ, and have a gap.", "The pure crystal's own force constants and scattering rates were calculated once beforehand, in 125 core-hours, which the runs below leave out.", "VASP prints its BRMIX warning once in a charged cell's first, rough run, since that starts from neutral atoms' density. That one is harmless."]}, "run_times": ["r²SCAN relaxation in VASP, 6 runs (64 to 216 atoms): 402 to 1,696 s each on 32 vCPUs (AMD EPYC, Intel Xeon).", "r²SCAN relaxation in VASP (64 atoms): 94 s on 16 vCPUs (AMD EPYC).", "r²SCAN force constants in VASP (64 atoms): 580 s on 16 vCPUs (Intel Xeon).", "the change in the force constants, and the supercell's stability, 4 runs: 2 s each on 4 vCPUs (AMD EPYC, Intel Xeon).", "r²SCAN force constants in VASP, 2 runs (216 atoms): 2,245 to 2,266 s each on 32 vCPUs (Intel Xeon).", "the T-matrix, and the Boltzmann equation in phono3py, 3 runs: 288 to 400 s each on 16 vCPUs (AMD EPYC, Intel Xeon).", "the scattering's phase shifts, for any resonances, 3 runs: 93 to 120 s each on 16 vCPUs (AMD EPYC, Intel Xeon).", "HSE06 relaxation in VASP (64 atoms): 328 s on 16 vCPUs (Intel Xeon).", "HSE06 force constants in VASP (64 atoms): 1,826 s on 16 vCPUs (AMD EPYC).", "PBEsol relaxation in VASP, 2 runs (64 atoms): 331 to 363 s each on 16 vCPUs (AMD EPYC).", "PBEsol force constants in VASP (64 atoms): 281 s on 16 vCPUs (AMD EPYC)."]}